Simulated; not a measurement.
{"material": "Im-3m Mo(110) on Pm-3m ThRh₃(100)", "family": "joints between two conductors", "design": {"substrate": "ThRh3", "film": "Mo", "fit": 1}, "method": "One abrupt interface between two stoichiometric slabs in vacuum, at 0 K, with the film strained to the substrate. Indices are on the axes of each space group's standard setting. Each crystal was relaxed beforehand in r²SCAN+rVV10 in VASP. The learned potential PET-MAD ranked its faces and endings, and with D3 chose the arrangement, and but for magnetic metals and some other magnets set the film's thinning and inner displacements and each slab's far face, which DFT holds as they are. r²SCAN+rVV10 in our DFT code (PAW, 480 eV, dipole correction) relaxed up to 6 Å on each side of the interface, and the same atoms of each slab alone, for up to three pairs of endings. The values are those of the pair with the highest work of separation less the cost of its two cuts, which is the potential's less what the bare slabs gain in DFT.", "check_against_measurements": {"summary": "The works were compared with published values for 30 pairs. The 6 pairs of solid elements, whose values rest on estimated surface energies, were 0.27 J/m² off (root mean square), but the 24 of a metal on a carbide, nitride or boride, mostly measured as liquid drops and then raised by 28% (the median by which the solid metals' calculated surface energies exceed their liquids' measured surface tensions), were 1.3 J/m² too high on average, and their differences hardly beat predicting none (1.15 against 1.26 J/m²). The work functions of 41 faces, nearly all of elements, were 0.31 eV off, and 0.11 eV too low on average. Works between other compounds, and the distance, are unchecked. About a fifth of the library was added after this comparison: most of its magnets, ordered alloys and semimetals, every crystal of over 24 atoms, and those with Pr, Nd or a noble gas.", "properties": {"work of separation": {"bar": "missed, with an error in a change of 1.18 J/m², against a bar of 0.45 and 1.44 for predicting no change", "least_change_taken_as_resolved": "1.45 J/m²"}, "contact potential": {"bar": "missed, with an error in a change of 0.41 eV, against a bar of 0.30 and 0.82 for predicting no change", "least_change_taken_as_resolved": "0.45 eV"}}}, "warnings": ["Nothing tests how far the two crystals would react in time, or whether this interface could be grown. Other faces, endings or oxygen contents can give very different values."], "caution": "Some of these results are doubtful; see the notes after them.", "substrate": {"formula": "ThRh3", "space_group": "Pm-3m", "lattice_lengths_A": [4.095, 4.095, 4.095], "face": "(100)", "cells_in_the_ending": 1, "outer_planes_before_relaxing": "Rh₂, ThRh at 2.0 Å", "on_the_relaxed_bare_face": "each element's outermost atom lies at a depth of 0.0 Å for Rh and 1.9 Å for Th", "bare_work_function_eV": 4.9}, "film": {"formula": "Mo", "space_group": "Im-3m", "lattice_lengths_A": [3.149, 3.149, 3.149], "face": "(110)", "cells_in_the_ending": 1, "outer_planes_before_relaxing": "Mo, Mo at 2.2 Å", "note": "The lattice lengths are the unstrained crystal's, and the bare levels the strained film's.", "bare_work_function_eV": 4.68}, "fit": "12 cells of Mo(110) on 5 of ThRh₃(100), with [001] along [012], in 83.8 Å² and 132 atoms; the film is strained by +2.8% and −3.1% in the plane and +0.1% along its normal", "values": {"work_of_separation_J_per_m2": 5.12, "shortest_distance_across_A": 2.46, "contact_potential_eV": -0.22}, "standard_errors": {}, "definitions": {"work_of_separation_J_per_m2": "The energy to part the interface into two relaxed slabs, with the film still strained.", "shortest_distance_across_A": "The shortest distance between an atom of the substrate and one of the film.", "contact_potential_eV": "The film's work function less the substrate's, on the bare faces that join."}, "search": ["the learned potential PET-MAD, with D3's dispersion, relaxed 32 placings of 2 pairs of endings, and has a work of separation of 5.47 J/m² for this one", "ThRh₃ ends, before relaxing and in one cell of its face, in Rh₂, ThRh at 2.0 Å"], "other_endings": [], "bonding": "shortest distance across 2.46 Å (Mo–Rh, the film's atom first); contacts within 1.17 times their covalent radii and 0.7 Å of both atoms' shortest: Mo–Rh 38.2 per nm² at 2.46–3.07 Å", "structure": {"cell_A": [[4.095, 8.19, 0.0], [-8.19, 4.095, 0.0], [0.0, 0.0, 38.4]], "symbols": "Th Rh Rh Rh Th Rh Rh Rh Th Rh Rh Rh Th Rh Rh Rh Th Rh Rh Rh Th Rh Rh Rh Th Rh Rh Rh Th Rh Rh Rh Th Rh Rh Rh Th Rh Rh Rh Th Rh Rh Rh Th Rh Rh Rh Th Rh Rh Rh Th Rh Rh Rh Th Rh Rh Rh Mo Mo Mo Mo Mo Mo Mo Mo Mo Mo Mo Mo Mo Mo Mo Mo Mo Mo Mo Mo Mo Mo Mo Mo Mo Mo Mo Mo Mo Mo Mo Mo Mo Mo Mo Mo Mo Mo Mo Mo Mo Mo Mo Mo Mo Mo Mo Mo Mo Mo Mo Mo Mo Mo Mo Mo Mo Mo Mo Mo Mo Mo Mo Mo Mo Mo Mo Mo Mo Mo Mo Mo", "substrate_atoms": 60, "positions_from_the_learned_potential_A": [[-4.09, 4.09, 7.52], [-2.04, 6.14, 7.7], [-4.09, 6.14, 9.56], [-2.05, 4.09, 9.56], [-4.1, 4.1, 11.61], [-2.05, 6.14, 11.63], [-4.09, 6.15, 13.65], [-2.04, 4.11, 13.64], [-4.08, 4.07, 15.63], [-2.05, 6.14, 15.73], [-4.04, 5.88, 17.85], [-2.26, 3.28, 17.98], [-4.09, 8.19, 7.52], [-2.04, 10.23, 7.7], [-4.09, 10.24, 9.56], [-2.05, 8.19, 9.56], [-4.1, 8.19, 11.61], [-2.05, 10.24, 11.63], [-4.11, 10.24, 13.65], [-2.05, 8.18, 13.68], [-4.09, 8.18, 15.69], [-2.13, 10.23, 15.69], [-4.09, 10.38, 17.87], [-2.16, 7.98, 17.86], [-8.19, 4.09, 7.52], [-6.14, 6.14, 7.7], [0.0, 2.05, 9.56], [-6.14, 4.09, 9.56], [4.09, 8.19, 11.61], [-6.14, 6.14, 11.63], [0.03, 2.07, 13.66], [-6.14, 4.1, 13.66], [4.07, 8.2, 15.64], [-6.07, 6.15, 15.72], [0.23, 2.17, 17.7], [-6.2, 4.16, 17.74], [0.0, 4.09, 7.52], [2.05, 6.14, 7.7], [0.0, 6.14, 9.56], [-6.14, 8.19, 9.56], [-0.0, 4.1, 11.61], [2.05, 6.14, 11.63], [0.0, 6.15, 13.68], [-6.13, 8.2, 13.68], [-0.02, 4.14, 15.69], [2.05, 6.17, 15.76], [0.03, 6.12, 17.81], [-6.04, 8.3, 17.83], [0.0, 8.19, 7.52], [-2.04, 2.04, 7.7], [-4.09, 2.05, 9.56], [2.05, 8.19, 9.56], [-0.0, 8.19, 11.61], [-2.05, 2.05, 11.63], [-0.02, 10.22, 13.67], [2.04, 8.17, 13.65], [0.0, 8.18, 15.7], [-2.03, 2.06, 15.57], [-0.5, 10.18, 17.82], [2.08, 8.8, 17.92], [-2.73, 3.13, 30.88], [-2.05, 4.49, 28.77], [-2.73, 3.13, 26.53], [-2.04, 4.5, 24.32], [-2.72, 3.16, 22.09], [-1.99, 4.68, 19.92], [-1.36, 0.74, 30.88], [-0.68, 2.1, 28.77], [-1.36, 0.74, 26.53], [-0.68, 2.1, 24.32], [-1.36, 0.71, 22.11], [-0.72, 2.07, 19.97], [-6.82, 5.18, 30.88], [-6.14, 6.54, 28.77], [-6.82, 5.18, 26.53], [-6.14, 6.53, 24.31], [-6.81, 5.16, 22.05], [-6.15, 6.42, 19.76], [-5.46, 2.79, 30.88], [-4.78, 4.15, 28.77], [-5.46, 2.79, 26.53], [-4.78, 4.16, 24.31], [-5.47, 2.82, 22.07], [-4.68, 4.16, 19.81], [0.0, 8.59, 30.88], [-3.41, 1.76, 28.77], [0.0, 8.59, 26.53], [-3.41, 1.77, 24.32], [0.01, 8.6, 22.11], [-3.37, 1.77, 20.0], [1.37, 6.2, 30.88], [2.05, 7.56, 28.77], [1.37, 6.2, 26.53], [2.05, 7.56, 24.33], [1.35, 6.17, 22.1], [2.0, 7.41, 19.92], [-4.09, 10.64, 30.88], [-7.5, 3.81, 28.77], [-4.09, 10.64, 26.53], [-7.5, 3.81, 24.32], [-4.1, 10.63, 22.08], [-7.6, 3.81, 19.85], [-2.73, 8.25, 30.88], [-2.05, 9.61, 28.77], [-2.73, 8.25, 26.53], [-2.04, 9.62, 24.32], [-2.72, 8.27, 22.11], [-2.06, 9.71, 19.87], [-1.36, 5.86, 30.88], [-0.68, 7.22, 28.77], [-1.36, 5.86, 26.53], [-0.68, 7.23, 24.33], [-1.35, 5.89, 22.1], [-0.65, 7.34, 19.9], [0.0, 3.47, 30.88], [0.68, 4.83, 28.77], [0.0, 3.47, 26.53], [0.68, 4.83, 24.32], [0.01, 3.46, 22.08], [0.64, 4.73, 19.86], [-5.46, 7.91, 30.88], [-4.78, 9.27, 28.77], [-5.46, 7.91, 26.53], [-4.78, 9.27, 24.32], [-5.48, 7.88, 22.09], [-4.81, 9.18, 19.93], [-4.09, 5.52, 30.88], [-3.41, 6.88, 28.77], [-4.09, 5.52, 26.53], [-3.41, 6.88, 24.32], [-4.1, 5.53, 22.07], [-3.39, 6.97, 19.95]], "relaxed_positions_A": [[-4.09, 4.09, 7.52], [-2.04, 6.14, 7.7], [-4.09, 6.14, 9.56], [-2.05, 4.09, 9.56], [-4.1, 4.1, 11.61], [-2.05, 6.14, 11.63], [-4.07, 6.15, 13.67], [-2.03, 4.14, 13.65], [-4.07, 4.1, 15.7], [-2.03, 6.22, 15.72], [-4.13, 5.87, 17.81], [-2.59, 2.81, 18.0], [-4.09, 8.19, 7.52], [-2.04, 10.23, 7.7], [-4.09, 10.24, 9.56], [-2.05, 8.19, 9.56], [-4.1, 8.19, 11.61], [-2.05, 10.24, 11.63], [-4.13, 10.23, 13.62], [-2.0, 8.19, 13.68], [-4.05, 8.19, 15.67], [-2.07, 10.28, 15.51], [-3.87, 10.22, 17.84], [-2.09, 7.7, 17.97], [-8.19, 4.09, 7.52], [-6.14, 6.14, 7.7], [0.0, 2.05, 9.56], [-6.14, 4.09, 9.56], [4.09, 8.19, 11.61], [-6.14, 6.14, 11.63], [0.05, 2.12, 13.64], [-6.12, 4.14, 13.63], [4.12, 8.24, 15.57], [-6.11, 6.22, 15.71], [0.14, 2.4, 17.78], [-6.38, 4.37, 17.79], [0.0, 4.09, 7.52], [2.05, 6.14, 7.7], [0.0, 6.14, 9.56], [-6.14, 8.19, 9.56], [-0.0, 4.1, 11.61], [2.05, 6.14, 11.63], [0.03, 6.19, 13.7], [-6.14, 8.23, 13.67], [-0.02, 4.23, 15.74], [2.13, 6.2, 15.78], [0.33, 6.23, 17.9], [-5.99, 8.27, 17.81], [0.0, 8.19, 7.52], [-2.04, 2.04, 7.7], [-4.09, 2.05, 9.56], [2.05, 8.19, 9.56], [-0.0, 8.19, 11.61], [-2.05, 2.05, 11.63], [0.03, 10.24, 13.69], [2.03, 8.19, 13.66], [0.07, 8.28, 15.84], [-1.97, 2.08, 15.56], [-1.1, 10.24, 17.91], [2.44, 8.43, 17.85], [-2.85, 2.93, 30.9], [-2.17, 4.29, 28.79], [-2.85, 2.93, 26.55], [-2.16, 4.3, 24.32], [-2.85, 2.95, 22.06], [-2.14, 4.41, 19.84], [-1.49, 0.54, 30.9], [-0.8, 1.9, 28.79], [-1.48, 0.54, 26.55], [-0.82, 1.89, 24.32], [-1.51, 0.5, 22.15], [-0.9, 1.86, 19.97], [-6.95, 4.98, 30.9], [-6.26, 6.34, 28.79], [-6.94, 4.98, 26.55], [-6.26, 6.35, 24.32], [-6.93, 4.98, 22.07], [-6.21, 6.29, 19.82], [-5.58, 2.59, 30.9], [-4.9, 3.95, 28.79], [-5.58, 2.59, 26.55], [-4.89, 3.94, 24.32], [-5.59, 2.6, 22.1], [-4.78, 3.93, 19.78], [-0.12, 8.39, 30.9], [-3.53, 1.56, 28.79], [-0.12, 8.39, 26.55], [-3.53, 1.59, 24.34], [-0.12, 8.41, 22.19], [-3.56, 1.44, 19.94], [1.24, 6.0, 30.9], [1.93, 7.36, 28.79], [1.25, 6.0, 26.55], [1.92, 7.34, 24.35], [1.23, 5.94, 22.13], [1.89, 7.23, 19.96], [-4.22, 10.44, 30.9], [-7.63, 3.61, 28.79], [-4.21, 10.43, 26.55], [-7.61, 3.63, 24.33], [-4.22, 10.46, 22.14], [-7.71, 3.66, 19.87], [-2.85, 8.05, 30.9], [-2.17, 9.41, 28.79], [-2.85, 8.05, 26.55], [-2.18, 9.41, 24.35], [-2.87, 8.06, 22.19], [-2.23, 9.46, 20.0], [-1.49, 5.66, 30.9], [-0.8, 7.02, 28.79], [-1.48, 5.66, 26.55], [-0.79, 7.03, 24.35], [-1.48, 5.66, 22.14], [-0.8, 7.07, 20.02], [-0.12, 3.27, 30.9], [0.56, 4.63, 28.79], [-0.12, 3.27, 26.55], [0.55, 4.61, 24.34], [-0.13, 3.23, 22.08], [0.54, 4.52, 19.84], [-5.58, 7.71, 30.9], [-4.9, 9.07, 28.79], [-5.58, 7.7, 26.55], [-4.9, 9.08, 24.34], [-5.59, 7.71, 22.14], [-4.91, 9.05, 19.95], [-4.22, 5.32, 30.9], [-3.53, 6.68, 28.79], [-4.21, 5.32, 26.55], [-3.54, 6.66, 24.34], [-4.23, 5.3, 22.1], [-3.55, 6.76, 20.03]], "largest_force_eV_per_A": 0.066}, "notes_on_the_results": {"warnings": ["The joined cell has rearranged, moving an atom of Rh in ThRh₃ by 1.4 Å, and another search could end elsewhere.", "Alone, the slab of ThRh₃ has rearranged, moving an atom of Rh by 2.7 Å. Its bare levels are that slab's, and the work is measured against it."]}, "run_times": ["structure search with the learned potential PET-MAD and D3 (132 atoms): 218 s on 16 vCPUs (Intel Xeon).", "r²SCAN+rVV10 relaxation of a slab in our DFT code, 3 runs (60 to 132 atoms): 31 to 826 s each on 16 vCPUs (AMD EPYC).", "r²SCAN+rVV10 single point of a slab in our DFT code (132 atoms): 334 s on 60 vCPUs (AMD EPYC).", "r²SCAN+rVV10 single point of a slab in our DFT code, 2 runs (60 to 72 atoms): 33 to 124 s each on 16 vCPUs (AMD EPYC)."]}